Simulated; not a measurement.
{"formula": "Nb3ICl7", "space_group": "P3m1", "property": "relaxed structure and formation energy", "method": {"name": "r²SCAN+rVV10", "program": "dft", "known_error": "On layered crystals in our tests, it missed measured formation enthalpies by 0.08 eV per atom and volumes by 1.9% on average. Its competing phases and elements may have used any of our builds. Put on one zero, their energies agreed within 0.13 meV per atom in nine of ten, but about one magnetic run in fifty ended in another state."}, "notes": ["A learned potential took the relaxation's first steps, and DFT finished it. No distortion of lower symmetry was looked for, except any that an order of spins or orbitals brings, so the crystal may be unstable against one.", "The values with spin–orbit coupling rest on a further run, with no atom moved and the spins started along c. All the others leave it out.", "The hull is built from a list of measured and predicted phases of these elements, in the same method. Most of those were relaxed by a learned potential and then loosely by DFT, which in a few left the potential's cell as it was.", "In our tests the cohesive energies of 22 transition metals missed by 0.4 eV per atom on average, and a compound carries its elements' errors in proportion.", "A label such as Cl1 counts that element's sites, in the structure's order.", "The formation energy is relative to bcc Nb, solid I₂ and Cl₂ molecules.", "Our list of phases has no other structure of this formula, so none was compared.", "Its gap is called direct or indirect in the zone of the magnetic cell, which is twice as large as the crystal's primitive cell and folds its bands.", "r²SCAN+rVV10 can choose the wrong magnetic order, or give one to a crystal that really has none."], "caution": "Some of these results are doubtful; see the notes after them.", "values": {"formation_energy_eV_per_atom": -1.516, "energy_above_hull_meV_per_atom": 15, "cohesive_energy_eV_per_atom": 4.33, "band_gap_eV": 0.49, "gap_is_direct": false, "least_direct_gap_eV": 0.67, "density_g_per_cm3": 3.94, "volume_Å3_per_atom": 25.05, "magnetic_order": "antiferromagnetic", "kind_of_order_is_decided_in_this_method": true, "net_moment_μB_per_formula_unit": 0.0, "formation_energy_with_spin_orbit_eV_per_atom": -1.513, "band_gap_with_spin_orbit_eV": 0.48, "dimensions_of_bonding": 2, "is_polar": true, "nearest_neighbours_Å": {"Nb–Cl": 2.44, "Nb–I": 2.74}, "neighbours": {"Nb": "5 Cl (2 at 2.44, 2 at 2.53 and 1 at 2.68 Å), 1 I at 2.74 Å and 2 Nb at 2.84 Å [NbCl₅I octahedron, angles 80 to 112°]", "I": "3 Nb at 2.74 Å", "Cl1": "3 Nb at 2.68 Å", "Cl2": "2 Nb at 2.53 Å (104° apart)", "Cl3": "2 Nb at 2.44 Å (71° apart)"}, "lowest_mixture_of_other_formulas": [{"formula": "Nb3Cl8", "space_group": "P-3m1", "share_of_atoms": 0.875, "formation_energy_eV_per_atom": -1.655, "structure_is_from": "the Materials Project"}, {"formula": "Nb3I8", "space_group": "R-3m", "share_of_atoms": 0.125, "formation_energy_eV_per_atom": -0.658, "structure_is_from": "the Materials Project"}], "energy_above_that_mixture_meV_per_atom": 15}, "structure": {"cell": {"a": 6.828, "c": 6.824}, "sites": [["Nb", "3d", 0.1386, 0.8614, 0], ["I", "1a", 0, 0, 0.3216], ["Cl", "1b", "1/3", "2/3", 0.798], ["Cl", "3d", 0.5012, 0.4988, 0.1919], ["Cl", "3d", 0.8342, 0.1658, 0.762]], "relaxed_in": "r²SCAN+rVV10", "before_relaxation": {"source": "a calculated one from the Alexandria database", "space_group": "P3m1", "cell": {"a": 6.927, "c": 7.524}, "sites": [["Nb", "3d", 0.1387, 0.8613, 0], ["I", "1a", 0, 0, 0.2936], ["Cl", "1b", "1/3", "2/3", 0.8177], ["Cl", "3d", 0.5004, 0.4996, 0.1728], ["Cl", "3d", 0.8378, 0.1622, 0.7811]]}}, "notes_on_the_results": {"notes": ["Through its 1 I and 5 Cl, Nb shares edges with 4 Nb.", "The strongest bonds, judged by their lengths, form layers, and the shortest contact between those is I–Cl at 3.59 Å.", "In r²SCAN+rVV10, a gap as narrow as this crystal's is often half the real one, or less."]}, "run_times": {"relaxation_and_ground_state": ["The learned potential PET-MAD, first guess at the structure, which DFT may not use (11 atoms): 19 s on 4 vCPUs (AMD EPYC).", "r²SCAN+rVV10 single point, 4 runs (11 atoms): from 8 s (4×4×4 k-mesh, light settings) to 20 s (72 k-points, spin-polarised, light settings) on 4 vCPUs (Intel Xeon), summing to 59 s.", "r²SCAN+rVV10 single point, 13 runs (spin-polarised): from 6 s (22 atoms, 36 k-points, light settings) to 19 s (22 atoms, 32 k-points, light settings) on 16 vCPUs, summing to 2.4 min.", "r²SCAN+rVV10 relaxation, 3 runs (spin-polarised): from 11 s (11 atoms, 100 k-points, 7 steps) to 14 s (11 atoms, 144 k-points, 2 steps) on 16 vCPUs, summing to 36 s.", "r²SCAN+rVV10 single point with band energies, 4 runs (22 atoms, spin-polarised): from 23 s (36 k-points, bands at 9 k-points) to 60 s (72 k-points, bands at 51 k-points) on 16 vCPUs, summing to 2.5 min.", "r²SCAN+rVV10+SOC single point with band energies (22 atoms, 36 k-points, bands at 9 k-points): 39 s on 16 vCPUs (Intel Xeon).", "Together these used 1.7 vCPU-hours."]}}